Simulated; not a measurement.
{"formula": "FeAl", "space_group": "Cmmm", "property": "orbital make-up of the electronic states", "method": {"name": "r²SCAN, with Löwdin's projections of the states", "program": "our DFT code", "known_error": "In our tests on 61 crystals, our DFT code and VASP agreed within 0.05 eV on a centre and 1 point on a share nine times in ten, but another choice of orbitals often changes a share by 10 to 60% of itself, and typically moves a centre by 0.1 eV, or by 0.3 for an early metal's d and 0.7 for a metal's p."}, "notes": ["Our DFT code projects the states on free atoms' orbitals, made orthogonal by Löwdin's method, and our own script averages over energy, so counts and shares are approximate.", "A shell's centre is the mean energy of the middle 80% of its filled states, over all its element's atoms, and its marks are the means around their 10% and 90% points. Its count includes its share of the bonds, so a formally empty shell has one too.", "Energies are from the Fermi level, and states are counted down to −12 eV, or −17 for Al 3p. A shell may have gaps between its marks, so its centre is a mean and needn't be a level. Weight in a distant band can pull a mark far out, and the centre too.", "Densities of states are of both spins, and are converged to about 5%, except beside narrow peaks and in dips. Those at the Fermi level are averaged over about 0.1 eV, so beside a steep edge they take in its tail.", "The rest of the states lies in shells that aren't named, such as most elements' outer s, or in no orbital, as between the atoms. Most metals' empty p shells aren't projected on, so their neighbours' counts and shares take in part of that weight.", "The remaining notes are on the crystal's structure and ground state.", "r²SCAN puts the magnetic metals Cr, Fe and Co too low in energy beside many of their compounds, so one that has been made can seem unstable, most of all where that element is among its competing phases.", "r²SCAN can give a metal moments that are too large, or that the real one lacks, and can choose the wrong order."], "caution": "The crystal's structure or ground state is in some doubt; see the notes after the results.", "structure": {"cell": {"a": 3.849, "b": 11.851, "c": 3.356}, "sites": [["Fe", "2a", 0, 0, 0], ["Fe", "4j", 0, 0.1589, 0.5], ["Al", "2c", 0.5, 0, 0.5], ["Al", "4i", 0, 0.3274, 0]], "relaxed_in": "r²SCAN", "starting_structure": "a calculated one from the Alexandria database"}, "values": {"filled_shells": {"Fe 3d": {"electrons_per_atom": 6.8, "centre_eV": -2.59, "lower_mark_eV": -4.5, "upper_mark_eV": -0.8}, "Al 3p": {"electrons_per_atom": 2.5, "centre_eV": -4.12, "lower_mark_eV": -8.1, "upper_mark_eV": -1.1}}, "states_at_the_fermi_level_per_eV_per_atom": 0.32, "mean_states_per_eV_per_atom_in_ranges_from_the_fermi_level": {"−1.5 to 0 eV": 0.65, "−0.3 to 0 eV": 0.48, "0 to 0.3 eV": 0.37, "0 to 1.5 eV": 0.52}, "shares_at_the_fermi_level_percent": {"Fe 3d": 69, "Al 3p": 20, "the rest": 11}, "states_at_the_fermi_level_per_eV_per_atom_of_its_element": {"Fe 3d": 0.44, "Al 3p": 0.12}}, "ground_state": {"method": "r²SCAN", "program": "our DFT code", "energy_above_hull_meV_per_atom": 16, "magnetic_order": "antiferromagnetic"}, "notes_on_the_results": {"notes": ["Within 1.5 eV of the Fermi level the density of states, per eV and atom and averaged over about 0.1 eV, is highest (0.89) at the lower end of that range. Within 1.5 eV of the Fermi level it is lowest (0.31) at +0.05 eV.", "The remaining notes are on the crystal's structure and ground state.", "The crystal's relaxation moved far from the starting structure.", "In its magnetic order, a distortion strains the crystal by up to 0.9% and shifts atoms by up to 0.03 Å, which is averaged out in the structure that is given."]}, "run_times": {"this_property": ["Our DFT code, r²SCAN single point with density of states (12 atoms, 330 k-points, 1,980-point k-mesh for the density of states, spin-polarised): 41 s on 16 vCPUs (AMD EPYC)."]}}